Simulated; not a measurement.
{"formula": "Ca2Rh2ZnSn3", "space_group": "Cm", "property": "Mössbauer parameters", "of": {"nucleus": "119Sn"}, "method": {"name": "r²SCAN", "program": "dft", "known_error": "In our tests its isomer shifts missed 27 measured ones by 0.12 mm/s on average, and its splittings were typically a quarter off, and too large for tin(II)."}, "notes": ["The parameters are for atoms at rest. Velocities are for the γ ray of 23.87 keV. The splitting has the sign of eQVzz, for the excited level's tabulated quadrupole moment Q of −132 mb (Stone, IAEA, INDC(NDS)-0833, 2021). A site's number counts its element's sites in the structure's order.", "The isomer shift is against CaSnO₃ or SnO₂, from the density at the nucleus by a straight line that is fitted to the measured shifts of 27 sites. How well it ranks similar crystals hasn't been tested.", "Spin–orbit coupling is left out, which can move the gradients at and beside Sn. In our tests it moved some heavy elements' by next to nothing, and Bi's in Bi₂Se₃ by over half."], "values": {"sites": {"Sn1": {"isomer_shift_mm_per_s": 1.77, "quadrupole_splitting_mm_per_s": -0.8, "Vzz_1e21_V_per_m2": 9.02, "asymmetry": 0.66, "Vzz_axis": "at 64° to its shortest bond (to Rh)"}, "Sn2": {"isomer_shift_mm_per_s": 1.84, "quadrupole_splitting_mm_per_s": -1.2, "Vzz_1e21_V_per_m2": 14.2, "asymmetry": 0.32, "Vzz_axis": "along a"}, "Sn3": {"isomer_shift_mm_per_s": 1.8, "quadrupole_splitting_mm_per_s": -1.4, "Vzz_1e21_V_per_m2": 16.8, "asymmetry": 0.14, "Vzz_axis": "along a"}}, "mean_isomer_shift_mm_per_s": 1.8}, "structure": {"cell": {"a": 10.615, "b": 4.348, "c": 7.419, "beta": 90.29}, "sites": [["Ca", "2a", 0, 0, 0], ["Ca", "2a", 0.1317, 0, 0.4781], ["Rh", "2a", 0.2738, 0, 0.9919], ["Rh", "2a", 0.851, 0, 0.4953], ["Zn", "2a", 0.7232, 0, 0.1881], ["Sn", "2a", 0.4141, 0, 0.2899], ["Sn", "2a", 0.4175, 0, 0.6937], ["Sn", "2a", 0.708, 0, 0.8]], "relaxed_in": "r²SCAN", "starting_structure": "a calculated one from the Open Quantum Materials Database"}, "ground_state": {"method": "r²SCAN", "program": "dft", "energy_above_hull_meV_per_atom": 24, "magnetic_order": "none"}, "notes_on_the_results": {"notes": ["By Löwdin's projections, Sn1's valence shell holds 1.41 s and 3.11 p electrons, of which the p orbital along the axis of Vzz holds 1.08 electrons, and the two across it 1.02 each on average; Sn2's valence shell holds 1.38 s and 2.78 p electrons, of which the p orbital along the axis of Vzz holds 0.84 electrons, and the two across it 0.97 each on average; Sn3's valence shell holds 1.41 s and 2.92 p electrons, of which the p orbital along the axis of Vzz holds 0.84 electrons, and the two across it 1.04 each on average. These counts move charge from anions to cations, so they compare only between sites with like neighbours, and to about 0.03 electron. In our tests an imbalance of under 0.2 electron followed the gradient poorly. In a few test crystals an s electron was worth about +3.6 mm/s of shift, and a p electron −0.4."]}, "run_times": {"this_property": ["r²SCAN single point with electric field gradients, 2 runs (8 atoms): 28 s (1,080 k-points) and 58 s (2,304 k-points) on 16 vCPUs (AMD EPYC).", "r²SCAN single point (8 atoms, 540 k-points): 20 s on 16 vCPUs (AMD EPYC).", "Together these used 28 vCPU-minutes."]}}